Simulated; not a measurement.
{"conductor": "WSi2 (C11b)", "space_group": "I4/mmm (139)", "shape": "a free-standing wire along [001]", "atoms_in_the_bare_cut's_repeat": "W6Si12", "nominal_diameter_nm_at_r²SCAN's_lattice": 0.63, "series": ["The wires of WSi2 (C11b) along [001]"], "about": "The ballistic conductance counts the channels that are open along the current, with the atoms at rest. It's the most that this perfect periodic structure could pass, with ideal contacts, and isn't a resistivity: a real line conducts far less once it's longer than a mean free path, and roughness can scatter its surface's states most.", "method": "Plane-wave PAW DFT in VASP, in r²SCAN, PBEsol, RPBE and PBEsol+SOC, at 450 eV, with the datasets Si and W_sv, about 11 Å of vacuum and no dipole correction. The structure is r²SCAN's, and in PBEsol and RPBE it's scaled evenly to that method's own bulk volume, without being relaxed again. PBEsol+SOC adds spin–orbit coupling to PBEsol's converged potential, without further self-consistency. The self-consistent run, which gives the work function, has a Gaussian smearing of 0.06 eV, and k-points that span 60 Å or more. In its fixed potential we took the bands and their slopes at 33 k-points in r²SCAN, on a mesh that is 3 times as fine near the Fermi level. Our own script then continued each level linearly across its cell of that mesh, found the chemical potential at 300 K, and averaged the number of open channels over the electrons' energies. The bulk's values are calculated likewise, along the same direction. The nominal diameter and cross-section are those of a cylinder that holds the conductor's atoms at the bulk's mean volume for an atom. The excess energy is at 0 K, over as much of the bulk crystal as its atoms make. 1 fΩ m² is 10⁻¹⁵ Ω m², and one quantum is 77.5 µS.", "structure_found_by": "Of the round cuts of about this diameter through the crystal, we took the one that breaks the fewest bonds for its girth and keeps near the formula, by a count of bonds and not by DFT. It keeps r²SCAN's bulk lattice along its axis, in the shortest repeat. PBEsol relaxed all its atoms, both as cut and from a shaken start with no symmetry. The shaken one ended 0.288 eV lower, and r²SCAN then relaxed that. Longer repeats and other packings weren't searched, so it needn't be the lowest form, and a real wire might reconstruct or break up. r²SCAN's relaxation has 0.1 eV of smearing, and k-points that span 40 Å or more. With those it also tried a start with parallel moments and one with mixed signs. No moment of 0.1 μB stayed that lowers the cell by 3 meV, so the final runs start with no spin. r²SCAN was also searched again with its final run's settings, from parallel and mixed moments, and the lowest settled state is taken if it's over 3 meV lower, in that method alone and with no further relaxation.", "tests": "Our sums gave free electrons' exact conductance within 1% in one, two and three dimensions, but they can miscount at a node or a small gap, usually upwards, unless the mesh there is very fine. Several metals' bulk conductances are within about 1% of those that a second code, our DFT code, gave by another method, and CoSi's and CuAl2's within 3%. A finer mesh moved most tested bulks' by at most about 1%. In six wires, of Cu, Ru, Mo, NiAl, CoSi and NbAs, a cutoff of 600 eV, 5 Å more vacuum or denser k-points in the self-consistent run moved r²SCAN's conductance by at most 1.3%, its excess energy by 0.2% and its work function by 0.09 eV (2%). Two other settings matter more. ", "lab_check": "The conductance hasn't been checked against measurements. The work functions missed our check, on 24 clean faces of ten elements, in films of 1.5 nm or more, against Derry, Kern and Worth's recommended values (as arXiv:1902.07811 quotes them). On average r²SCAN's were 0.28 eV (5.9%) off, PBEsol's 0.20 eV (4.2%) and RPBE's 0.41 eV (8.7%), mostly too low, where our mark was 5%. Their changes between faces were 38 to 43% off, against a mark of 35%, though about 89% had the right sign.", "results": {"r²SCAN": {"ballistic_conductance_along": {"[001]": {"in_quanta_of_2e2_over_h": 2.92, "per_area_of_the_cross_section_per_fOhm_m2": 0.73, "the_bulk's_per_fOhm_m2": 0.135, "over_the_bulk's": 5.42, "quanta_with_the_chemical_potential_shifted_by_eV": {"-0.2": 2.43, "-0.1": 2.96, "+0.1": 1.71, "+0.2": 1.91}, "conductivity_over_the_bulk's_if_all_states_had_one_lifetime": 2.76}}, "density_of_states_at_the_chemical_potential_per_eV_and_atom_of_the_conductor": 0.578, "the_bulk's_density_of_states": 0.0638, "work_function_eV": 4.6, "excess_energy_eV_per_atom": 1.314, "excess_energy_per_nominal_surface_J_m2": 2.46}, "PBEsol": {"lengths_scaled_by": 0.9988, "ballistic_conductance_along": {"[001]": {"in_quanta_of_2e2_over_h": 3.17, "per_area_of_the_cross_section_per_fOhm_m2": 0.795, "the_bulk's_per_fOhm_m2": 0.151, "over_the_bulk's": 5.28, "quanta_with_the_chemical_potential_shifted_by_eV": {"-0.2": 2.8, "-0.1": 2.66, "+0.1": 1.76, "+0.2": 1.97}, "conductivity_over_the_bulk's_if_all_states_had_one_lifetime": 2.53}}, "density_of_states_at_the_chemical_potential_per_eV_and_atom_of_the_conductor": 0.642, "the_bulk's_density_of_states": 0.073, "work_function_eV": 4.62, "excess_energy_eV_per_atom": 1.403, "excess_energy_per_nominal_surface_J_m2": 2.63}, "RPBE": {"lengths_scaled_by": 1.0097, "ballistic_conductance_along": {"[001]": {"in_quanta_of_2e2_over_h": 3.01, "per_area_of_the_cross_section_per_fOhm_m2": 0.739, "the_bulk's_per_fOhm_m2": 0.142, "over_the_bulk's": 5.19, "quanta_with_the_chemical_potential_shifted_by_eV": {"-0.2": 2.67, "-0.1": 2.45, "+0.1": 1.82, "+0.2": 1.98}, "conductivity_over_the_bulk's_if_all_states_had_one_lifetime": 2.52}}, "density_of_states_at_the_chemical_potential_per_eV_and_atom_of_the_conductor": 0.641, "the_bulk's_density_of_states": 0.0739, "work_function_eV": 4.46, "excess_energy_eV_per_atom": 1.156, "excess_energy_per_nominal_surface_J_m2": 2.12}, "PBEsol+SOC": {"lengths_scaled_by": 0.9988, "ballistic_conductance_along": {"[001]": {"in_quanta_of_2e2_over_h": 3.05, "per_area_of_the_cross_section_per_fOhm_m2": 0.764, "the_bulk's_per_fOhm_m2": 0.148, "over_the_bulk's": 5.17, "quanta_with_the_chemical_potential_shifted_by_eV": {"-0.2": 2.71, "-0.1": 2.66, "+0.1": 1.8, "+0.2": 1.99}, "conductivity_over_the_bulk's_if_all_states_had_one_lifetime": 2.32}}, "density_of_states_at_the_chemical_potential_per_eV_and_atom_of_the_conductor": 0.686, "the_bulk's_density_of_states": 0.073}}, "agreement_on_the_conductance_per_area": {"[001]": {"range_across_methods_as_percent_of_their_mean": 9, "it_is": "above the bulk's in every method"}}, "inside_the_wire": {"about": "In r²SCAN. The shares of the conductance along [001] weigh each state by its projections on the atoms' spheres, which favour d orbitals.", "a_bond_joins_atoms_of_the_ideal_cut_within_A": 3.13, "percent_of_the_bulk's_bonds_lost": 33, "mean_change_in_a_bond's_length_percent": -1.6, "widest_distance_across_between_nuclei_A": 5.1, "percent_of_atoms_that_lost_a_bond": 100, "percent_of_the_conductance_on_those": 100}, "structure_in_r²SCAN": {"repeat_A": [[7.8023, 0.0, 0.0]], "currents'_directions": {"[001]": [1.0, 0.0, 0.0]}, "atoms_A": [["W", -0.005, 4.869, 6.083], ["Si", 2.573, 4.864, 6.002], ["Si", 5.219, 4.864, 6.001], ["W", 3.896, 3.5, 7.78], ["Si", 6.546, 3.367, 7.698], ["Si", 1.246, 3.367, 7.698], ["W", 3.896, 3.199, 4.733], ["Si", 6.517, 3.177, 4.614], ["Si", 1.275, 3.177, 4.614], ["W", 3.896, 5.971, 7.845], ["Si", 6.495, 6.398, 7.653], ["Si", 1.298, 6.398, 7.653], ["W", -0.005, 4.949, 9.189], ["W", -0.005, 1.813, 6.247], ["Si", 2.398, 4.54, 9.494], ["Si", 2.587, 1.76, 6.286], ["Si", 5.395, 4.54, 9.494], ["Si", 5.206, 1.759, 6.286]]}, "run_times": ["r²SCAN relaxation of a bulk crystal, in VASP, 2 runs (3 atoms): 59 to 133 s each on 16 vCPUs (AMD EPYC, Intel Xeon).", "r²SCAN bands of a bulk crystal, in VASP (3 atoms): 1,541 s on 32 vCPUs (Intel Xeon).", "PBEsol relaxation of a bulk crystal, in VASP, 2 runs (3 atoms): 16 to 63 s each on 16 vCPUs (AMD EPYC, Intel Xeon).", "PBEsol bands of a bulk crystal, in VASP (3 atoms): 377 s on 32 vCPUs (Intel Xeon).", "RPBE relaxation of a bulk crystal, in VASP, 2 runs (3 atoms): 25 to 100 s each on 16 vCPUs (AMD EPYC, Intel Xeon).", "RPBE bands of a bulk crystal, in VASP (3 atoms): 729 s on 32 vCPUs (AMD EPYC).", "PBEsol bands with spin–orbit coupling of a bulk crystal, in VASP (3 atoms): 2,118 s on 32 vCPUs (Intel Xeon).", "PBEsol relaxation of a wire, in VASP, 2 runs (18 atoms): 154 to 516 s each on 32 vCPUs (AMD EPYC, Intel Xeon).", "r²SCAN relaxation of a wire, in VASP (18 atoms): 675 s on 32 vCPUs (Intel Xeon).", "r²SCAN single point of a wire, in VASP, 4 runs (18 atoms): 96 to 406 s each on 32 vCPUs (AMD EPYC, Intel Xeon).", "r²SCAN bands of a wire, in VASP (18 atoms): 707 s on 32 vCPUs (Intel Xeon).", "r²SCAN single point of a bulk crystal, in VASP (3 atoms): 63 s on 16 vCPUs (Intel Xeon).", "PBEsol bands of a wire, in VASP (18 atoms): 303 s on 32 vCPUs (Intel Xeon).", "PBEsol single point of a bulk crystal, in VASP (3 atoms): 42 s on 16 vCPUs (AMD EPYC).", "RPBE bands of a wire, in VASP (18 atoms): 391 s on 32 vCPUs (Intel Xeon).", "RPBE single point of a bulk crystal, in VASP (3 atoms): 42 s on 16 vCPUs (Intel Xeon).", "PBEsol bands with spin–orbit coupling of a wire, in VASP (18 atoms): 1,852 s on 32 vCPUs (AMD EPYC)."]}